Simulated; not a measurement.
{"formula": "Ca3AgO4", "space_group": "Cmmm", "property": "relaxed structure and formation energy", "method": {"name": "r²SCAN", "program": "dft", "known_error": "On oxides and halides in our tests, it missed measured formation enthalpies by 0.07 eV per atom and volumes by 1% on average. Its competing phases and elements may have used any of our builds. Put on one zero, their energies agreed within 0.13 meV per atom in nine of ten, but about one magnetic run in fifty ended in another state."}, "notes": ["A learned potential took the relaxation's first steps, and DFT finished it. No distortion of lower symmetry was looked for, except any that an order of spins or orbitals brings, so the crystal may be unstable against one.", "The hull is built from a list of measured and predicted phases of these elements, in the same method. Most of those were relaxed by a learned potential and then loosely by DFT, which in a few left the potential's cell as it was.", "In our tests the cohesive energies of 22 transition metals missed by 0.4 eV per atom on average, and a compound carries its elements' errors in proportion.", "A label such as Ca1 counts that element's sites, in the structure's order.", "The formation energy is relative to fcc Ag, fcc Ca and O₂ molecules.", "Its gap is called direct or indirect in the zone of the magnetic cell, which is twice as large as the crystal's primitive cell and folds its bands.", "r²SCAN can choose the wrong magnetic order, or give one to a crystal that really has none."], "caution": "Some of these results are doubtful; see the notes after them.", "structure": {"cell": {"a": 6.83, "b": 9.195, "c": 3.449}, "sites": [["Ag", "2a", 0, 0, 0], ["Ca", "2b", 0.5, 0, 0], ["Ca", "4f", 0.25, 0.25, 0.5], ["O", "4h", 0.2713, 0, 0.5], ["O", "4i", 0, 0.2413, 0]], "relaxed_in": "r²SCAN", "before_relaxation": {"source": "a calculated one from the Alexandria database", "space_group": "Cmmm", "cell": {"a": 6.898, "b": 9.315, "c": 3.49}, "sites": [["Ag", "2a", 0, 0, 0], ["Ca", "2b", 0.5, 0, 0], ["Ca", "4f", 0.25, 0.25, 0.5], ["O", "4h", 0.2732, 0, 0.5], ["O", "4i", 0, 0.2436, 0]]}}, "values": {"formation_energy_eV_per_atom": -2.409, "energy_above_hull_meV_per_atom": 68, "cohesive_energy_eV_per_atom": 4.97, "band_gap_eV": 0.41, "gap_is_direct": false, "least_direct_gap_eV": 0.51, "density_g_per_cm3": 4.48, "volume_Å3_per_atom": 13.54, "magnetic_order": "antiferromagnetic", "kind_of_order_is_decided_in_this_method": true, "net_moment_μB_per_formula_unit": 0.0, "dimensions_of_bonding": 3, "is_polar": false, "nearest_neighbours_Å": {"Ag–O": 2.22, "Ca–O": 2.3}, "neighbours": {"Ag": "6 O (2 at 2.22 and 4 at 2.53 Å, the nearest two 180° apart) [AgO₆ octahedron, uneven bonds, angles 86 to 94°]", "Ca1": "6 O (4 at 2.33 and 2 at 2.38 Å) [CaO₆ octahedron, angles 84 to 96°]", "Ca2": "6 O (2 at 2.30 and 4 at 2.43 Å) [CaO₆ octahedron]", "O1": "4 Ca (2 at 2.30 and 2 at 2.33 Å) and 2 Ag at 2.53 Å", "O2": "1 Ag at 2.22 Å and 5 Ca (1 at 2.38 and 4 at 2.43 Å)"}, "shortest_distances_of_other_pairs_Å": {"Ag–Ca": 3.34, "Ca–Ca": 3.34, "Ag–Ag": 3.45}, "lowest_mixture_of_other_formulas": [{"formula": "CaO", "space_group": "Fm-3m", "share_of_atoms": 0.5, "formation_energy_eV_per_atom": -3.219, "structure_is_from": "the Materials Project"}, {"formula": "CaAgO2", "space_group": "C2/m", "share_of_atoms": 0.5, "formation_energy_eV_per_atom": -1.736, "structure_is_by_analogy": true}], "energy_above_that_mixture_meV_per_atom": 68}, "notes_on_the_results": {"notes": ["Through its 6 O, Ag shares edges with 2 Ag and 10 Ca, and corners with 6 Ca. Through its 6 O, Ca1 shares edges with 2 Ag and 10 Ca, and corners with 6 Ag. Through its 6 O, Ca2 shares edges with 4 Ag and 8 Ca, and corners with 6 Ca (Ca–O–Ca 173 to 176°).", "Another structure of this formula, one from OQMD in space group Pm-3m, lies 61 meV per atom below the crystal. That structure has a formation energy of −2.469 eV per atom and 13.4 Å³ per atom, and is listed with 8 atoms in its primitive cell. On its own mesh of k-points, that structure's gap is zero in r²SCAN.", "Without a U, the gap in r²SCAN of a compound with moments on an open d shell can be several times too narrow."]}, "run_times": {"relaxation_and_ground_state": ["The learned potential PET-MAD, first guess at the structure, which DFT may not use (8 atoms): 16 s on 4 vCPUs (AMD EPYC).", "r²SCAN single point, 10 runs: from 6 s (8 atoms, 240 k-points, light settings) to 15 s (16 atoms, 120 k-points, spin-polarised, light settings) on 4 vCPUs (AMD EPYC), summing to 1.9 min.", "r²SCAN single point, 7 runs (spin-polarised): from 9 s (8 atoms, 864 k-points) to 20 s (16 atoms, 432 k-points) on 16 vCPUs (AMD EPYC), summing to 90 s.", "r²SCAN relaxation, 2 runs (spin-polarised): 11 s (8 atoms, 336 k-points, 6 steps) and 20 s (16 atoms, 432 k-points, 5 steps) on 16 vCPUs (AMD EPYC).", "r²SCAN single point with band energies, 2 runs (16 atoms, 432 k-points, spin-polarised): 21 s (bands at 56 k-points) and 38 s (bands at 156 k-points) on 16 vCPUs (AMD EPYC).", "Together these used 56 vCPU-minutes."]}}